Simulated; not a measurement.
{"series": "A free film of ZrO2, 6 layers of cations thick, with 4 in each, at its crystal's own lattice, doped with 1 × (2 Al for Zr and 1 O vacancy) in the cell", "what_changes": "the phase and its face", "about": "These values are gathered from the members' own records, and the series may have further members that aren't given here. A pair of members is compared in the methods that have both. The methods disagree on it if two put it in opposite orders, each by more than any stated margin, and it's otherwise too close to tell if one is within that margin. Signs are counted likewise. A percentage is null where the mean size is within the margin. Agreement between methods doesn't show that they're right.", "quantities": [{"quantity": "the segregation energy from the middle to the top layer, in eV for each atom of the first-named dopant", "methods_and_checks": ["Single points, in VASP unless another code is named, on r²SCAN+rVV10 structures that the learned potential PET-MAD searched, at 0 K with static nuclei. One-shot HSE06 is HSE06's energy and levels on r²SCAN+rVV10's orbitals, without self-consistency. Each member is in the lowest form that was found to keep its phase and its dopants' depth, and their sites in those needn't be alike. r²SCAN+rVV10's segregation energies, against 4 estimated from annealed surfaces (Y in ZrO2 and Al2O3, Ca in MgO and Mg in Al2O3): 143% off on average (our mark is 50%), and 3 are too large in size; 4 of 4 have the right sign. This missed our marks. Their trends across dopants, and the solution energies, are unchecked. A search with twice the effort, from another seed, found a lower form, by over 0.05 eV a cell, in 3 of 35 of the dopants' depths that keep their phase. The largest gain was 1.05 eV a cell, or 70% of their mean solution energy."], "members": [{"member": "antipolar orthorhombic (Pbca), (001)", "note": "Its record lists doubts. With the dopants in the second layer, the O vacancy has ended at or partly at the top face, so the values there include its own segregation. Both faces are grooved, as each outer plane has only half of its cations, in ridges. The layers here are equal groups of cations in order of height, so the top one is the ridge and half of the plane under it, and the second has the rest of that plane and half of the next. The middle has that one's other half, so a dopant there can lie as near a face as one in the second layer. Depths count from halfway up the ridge.", "r²SCAN+rVV10": -1.323, "r²SCAN": -1.194, "PBEsol": -1.113, "LDA": -1.347, "one-shot HSE06": -1.179}, {"member": "monoclinic (P2₁/c), (-111)", "note": "Its record lists doubts.", "r²SCAN+rVV10": -0.672, "r²SCAN": -0.614, "PBEsol": -0.568, "LDA": -0.596, "one-shot HSE06": -0.561}, {"member": "monoclinic (P2₁/c), (001)", "note": "Its record lists doubts.", "r²SCAN+rVV10": -0.936, "r²SCAN": -0.819, "PBEsol": -0.792, "LDA": -0.917, "one-shot HSE06": -0.667}, {"member": "monoclinic (P2₁/c), (111)", "r²SCAN+rVV10": -0.911, "r²SCAN": -0.887, "PBEsol": -0.76, "LDA": -0.779, "one-shot HSE06": -0.887}, {"member": "polar orthorhombic (Pca2₁), (001), with 2 × (OH⁻ added on the polarisation's positive face and H⁺ added on its negative one)", "note": "Its record lists doubts. With the dopants in the middle, the bonds of a face's layer change by 0.31 Å, though the film passes our mark, so the values that count from it include that rearrangement. Its top is the polarisation's negative face.", "r²SCAN+rVV10": -0.989, "r²SCAN": -0.911, "PBEsol": -0.874, "LDA": -1.03, "one-shot HSE06": -0.92}, {"member": "polar orthorhombic (Pca2₁), (010)", "note": "Its record lists doubts. With the dopants in the middle, the bonds of a face's layer change by 0.36 Å, though the film passes our mark, so the values that count from it include that rearrangement.", "r²SCAN+rVV10": -0.49, "r²SCAN": -0.427, "PBEsol": -0.392, "LDA": -0.543, "one-shot HSE06": -0.443}, {"member": "polar orthorhombic (Pca2₁), (100)", "note": "The film leaves its phase with the dopants in the middle, so no value here counts from that. The undoped film may have such a lower form too, whether or not its own record has found one, so this doesn't show that the dopants cause it."}, {"member": "polar orthorhombic (Pca2₁), (111), with 1 × (OH⁻ added on the polarisation's positive face and H⁺ added on its negative one)", "note": "Its record lists doubts. Its top is the polarisation's negative face.", "r²SCAN+rVV10": -0.596, "r²SCAN": -0.586, "PBEsol": -0.527, "LDA": -0.548, "one-shot HSE06": -0.651}, {"member": "tetragonal (P4₂/nmc), (101)", "note": "Its record lists doubts.", "r²SCAN+rVV10": -0.67, "r²SCAN": -0.663, "PBEsol": -0.548, "LDA": -0.507, "one-shot HSE06": -0.677}], "agreement": {"margin": 0.03, "all methods": {"on_each_member's_sign": {"agree": 8, "disagree": 0}, "on_each_pair's_order": {"agree": 19, "disagree": 5, "too_close_to_tell": 4}}, "r²SCAN against r²SCAN+rVV10": {"on_each_member's_sign": {"agree": 8, "disagree": 0}, "on_each_pair's_order": {"agree": 24, "disagree": 0, "too_close_to_tell": 4}, "mean_difference": 0.0608, "mean_absolute_difference_as_percent_of_the_mean_size": 7.4, "mean_absolute_difference_in_changes_between_members_as_percent_of_their_mean_size": 17.6}, "PBEsol against r²SCAN+rVV10": {"on_each_member's_sign": {"agree": 8, "disagree": 0}, "on_each_pair's_order": {"agree": 25, "disagree": 0, "too_close_to_tell": 3}, "mean_difference": 0.127, "mean_absolute_difference_as_percent_of_the_mean_size": 15.4, "mean_absolute_difference_in_changes_between_members_as_percent_of_their_mean_size": 15.6}, "LDA against r²SCAN+rVV10": {"on_each_member's_sign": {"agree": 8, "disagree": 0}, "on_each_pair's_order": {"agree": 23, "disagree": 2, "too_close_to_tell": 3}, "mean_difference": 0.04, "mean_absolute_difference_as_percent_of_the_mean_size": 8.4, "mean_absolute_difference_in_changes_between_members_as_percent_of_their_mean_size": 30.6}, "one-shot HSE06 against r²SCAN+rVV10": {"on_each_member's_sign": {"agree": 8, "disagree": 0}, "on_each_pair's_order": {"agree": 22, "disagree": 1, "too_close_to_tell": 5}, "mean_difference": 0.0752, "mean_absolute_difference_as_percent_of_the_mean_size": 11.0, "mean_absolute_difference_in_changes_between_members_as_percent_of_their_mean_size": 37.4}}}, {"quantity": "the segregation energy from the middle to the second layer, in eV for each atom of the first-named dopant", "methods_and_checks": ["Single points, in VASP unless another code is named, on r²SCAN+rVV10 structures that the learned potential PET-MAD searched, at 0 K with static nuclei. One-shot HSE06 is HSE06's energy and levels on r²SCAN+rVV10's orbitals, without self-consistency. Each member is in the lowest form that was found to keep its phase and its dopants' depth, and their sites in those needn't be alike. r²SCAN+rVV10's segregation energies, against 4 estimated from annealed surfaces (Y in ZrO2 and Al2O3, Ca in MgO and Mg in Al2O3): 143% off on average (our mark is 50%), and 3 are too large in size; 4 of 4 have the right sign. This missed our marks. Their trends across dopants, and the solution energies, are unchecked. A search with twice the effort, from another seed, found a lower form, by over 0.05 eV a cell, in 3 of 35 of the dopants' depths that keep their phase. The largest gain was 1.05 eV a cell, or 70% of their mean solution energy."], "members": [{"member": "antipolar orthorhombic (Pbca), (001)", "note": "Its record lists doubts. With the dopants in the second layer, the O vacancy has ended at or partly at the top face, so the values there include its own segregation. Both faces are grooved, as each outer plane has only half of its cations, in ridges. The layers here are equal groups of cations in order of height, so the top one is the ridge and half of the plane under it, and the second has the rest of that plane and half of the next. The middle has that one's other half, so a dopant there can lie as near a face as one in the second layer. Depths count from halfway up the ridge.", "r²SCAN+rVV10": -0.944, "r²SCAN": -0.908, "PBEsol": -0.842, "LDA": -0.898, "one-shot HSE06": -0.972}, {"member": "monoclinic (P2₁/c), (-111)", "note": "Its record lists doubts.", "r²SCAN+rVV10": -0.467, "r²SCAN": -0.398, "PBEsol": -0.433, "LDA": -0.526, "one-shot HSE06": -0.357}, {"member": "monoclinic (P2₁/c), (001)", "note": "Its record lists doubts.", "r²SCAN+rVV10": -0.414, "r²SCAN": -0.385, "PBEsol": -0.389, "LDA": -0.399, "one-shot HSE06": -0.324}, {"member": "monoclinic (P2₁/c), (111)", "r²SCAN+rVV10": -0.468, "r²SCAN": -0.486, "PBEsol": -0.383, "LDA": -0.291, "one-shot HSE06": -0.469}, {"member": "polar orthorhombic (Pca2₁), (010)", "note": "Its record lists doubts. With the dopants in the middle, the bonds of a face's layer change by 0.36 Å, though the film passes our mark, so the values that count from it include that rearrangement.", "r²SCAN+rVV10": -0.131, "r²SCAN": -0.089, "PBEsol": -0.074, "LDA": -0.139, "one-shot HSE06": -0.076}, {"member": "polar orthorhombic (Pca2₁), (100)", "note": "The film leaves its phase with the dopants in the middle, so no value here counts from that. The undoped film may have such a lower form too, whether or not its own record has found one, so this doesn't show that the dopants cause it."}, {"member": "tetragonal (P4₂/nmc), (101)", "note": "Its record lists doubts.", "r²SCAN+rVV10": -0.531, "r²SCAN": -0.534, "PBEsol": -0.504, "LDA": -0.468, "one-shot HSE06": -0.567}], "agreement": {"margin": 0.03, "all methods": {"on_each_member's_sign": {"agree": 6, "disagree": 0}, "on_each_pair's_order": {"agree": 11, "disagree": 3, "too_close_to_tell": 1}}, "r²SCAN against r²SCAN+rVV10": {"on_each_member's_sign": {"agree": 6, "disagree": 0}, "on_each_pair's_order": {"agree": 13, "disagree": 0, "too_close_to_tell": 2}, "mean_difference": 0.0258, "mean_absolute_difference_as_percent_of_the_mean_size": 6.7, "mean_absolute_difference_in_changes_between_members_as_percent_of_their_mean_size": 13.1}, "PBEsol against r²SCAN+rVV10": {"on_each_member's_sign": {"agree": 6, "disagree": 0}, "on_each_pair's_order": {"agree": 13, "disagree": 0, "too_close_to_tell": 2}, "mean_difference": 0.055, "mean_absolute_difference_as_percent_of_the_mean_size": 11.2, "mean_absolute_difference_in_changes_between_members_as_percent_of_their_mean_size": 13.2}, "LDA against r²SCAN+rVV10": {"on_each_member's_sign": {"agree": 6, "disagree": 0}, "on_each_pair's_order": {"agree": 12, "disagree": 2, "too_close_to_tell": 1}, "mean_difference": 0.039, "mean_absolute_difference_as_percent_of_the_mean_size": 12.5, "mean_absolute_difference_in_changes_between_members_as_percent_of_their_mean_size": 32.2}, "one-shot HSE06 against r²SCAN+rVV10": {"on_each_member's_sign": {"agree": 6, "disagree": 0}, "on_each_pair's_order": {"agree": 14, "disagree": 0, "too_close_to_tell": 1}, "mean_difference": 0.0317, "mean_absolute_difference_as_percent_of_the_mean_size": 10.8, "mean_absolute_difference_in_changes_between_members_as_percent_of_their_mean_size": 25.8}}}, {"quantity": "the segregation energy from the second to the top layer, in eV for each atom of the first-named dopant", "methods_and_checks": ["Single points, in VASP unless another code is named, on r²SCAN+rVV10 structures that the learned potential PET-MAD searched, at 0 K with static nuclei. One-shot HSE06 is HSE06's energy and levels on r²SCAN+rVV10's orbitals, without self-consistency. Each member is in the lowest form that was found to keep its phase and its dopants' depth, and their sites in those needn't be alike. r²SCAN+rVV10's segregation energies, against 4 estimated from annealed surfaces (Y in ZrO2 and Al2O3, Ca in MgO and Mg in Al2O3): 143% off on average (our mark is 50%), and 3 are too large in size; 4 of 4 have the right sign. This missed our marks. Their trends across dopants, and the solution energies, are unchecked. A search with twice the effort, from another seed, found a lower form, by over 0.05 eV a cell, in 3 of 35 of the dopants' depths that keep their phase. The largest gain was 1.05 eV a cell, or 70% of their mean solution energy."], "members": [{"member": "antipolar orthorhombic (Pbca), (001)", "note": "Its record lists doubts. With the dopants in the second layer, the O vacancy has ended at or partly at the top face, so the values there include its own segregation. Both faces are grooved, as each outer plane has only half of its cations, in ridges. The layers here are equal groups of cations in order of height, so the top one is the ridge and half of the plane under it, and the second has the rest of that plane and half of the next. The middle has that one's other half, so a dopant there can lie as near a face as one in the second layer. Depths count from halfway up the ridge.", "r²SCAN+rVV10": -0.379, "r²SCAN": -0.286, "PBEsol": -0.271, "LDA": -0.449, "one-shot HSE06": -0.208}, {"member": "monoclinic (P2₁/c), (-111)", "note": "Its record lists doubts.", "r²SCAN+rVV10": -0.205, "r²SCAN": -0.216, "PBEsol": -0.135, "LDA": -0.071, "one-shot HSE06": -0.203}, {"member": "monoclinic (P2₁/c), (001)", "note": "Its record lists doubts.", "r²SCAN+rVV10": -0.522, "r²SCAN": -0.434, "PBEsol": -0.403, "LDA": -0.518, "one-shot HSE06": -0.343}, {"member": "monoclinic (P2₁/c), (111)", "r²SCAN+rVV10": -0.443, "r²SCAN": -0.401, "PBEsol": -0.377, "LDA": -0.488, "one-shot HSE06": -0.418}, {"member": "polar orthorhombic (Pca2₁), (010)", "note": "Its record lists doubts. With the dopants in the middle, the bonds of a face's layer change by 0.36 Å, though the film passes our mark, so the values that count from it include that rearrangement.", "r²SCAN+rVV10": -0.359, "r²SCAN": -0.339, "PBEsol": -0.318, "LDA": -0.405, "one-shot HSE06": -0.366}, {"member": "polar orthorhombic (Pca2₁), (100)", "note": "The film leaves its phase with the dopants in the middle, so no value here counts from that. The undoped film may have such a lower form too, whether or not its own record has found one, so this doesn't show that the dopants cause it.", "r²SCAN+rVV10": -0.727, "r²SCAN": -0.68, "PBEsol": -0.698, "LDA": -0.778, "one-shot HSE06": -0.699}, {"member": "tetragonal (P4₂/nmc), (101)", "note": "Its record lists doubts.", "r²SCAN+rVV10": -0.139, "r²SCAN": -0.13, "PBEsol": -0.045, "LDA": -0.039, "one-shot HSE06": -0.11}], "agreement": {"margin": 0.03, "all methods": {"on_each_member's_sign": {"agree": 7, "disagree": 0}, "on_each_pair's_order": {"agree": 17, "disagree": 2, "too_close_to_tell": 2}}, "r²SCAN against r²SCAN+rVV10": {"on_each_member's_sign": {"agree": 7, "disagree": 0}, "on_each_pair's_order": {"agree": 20, "disagree": 0, "too_close_to_tell": 1}, "mean_difference": 0.0411, "mean_absolute_difference_as_percent_of_the_mean_size": 11.2, "mean_absolute_difference_in_changes_between_members_as_percent_of_their_mean_size": 20.0}, "PBEsol against r²SCAN+rVV10": {"on_each_member's_sign": {"agree": 7, "disagree": 0}, "on_each_pair's_order": {"agree": 19, "disagree": 0, "too_close_to_tell": 2}, "mean_difference": 0.0753, "mean_absolute_difference_as_percent_of_the_mean_size": 19.0, "mean_absolute_difference_in_changes_between_members_as_percent_of_their_mean_size": 17.4}, "LDA against r²SCAN+rVV10": {"on_each_member's_sign": {"agree": 7, "disagree": 0}, "on_each_pair's_order": {"agree": 19, "disagree": 0, "too_close_to_tell": 2}, "mean_difference": 0.00371, "mean_absolute_difference_as_percent_of_the_mean_size": 16.2, "mean_absolute_difference_in_changes_between_members_as_percent_of_their_mean_size": 38.8}, "one-shot HSE06 against r²SCAN+rVV10": {"on_each_member's_sign": {"agree": 7, "disagree": 0}, "on_each_pair's_order": {"agree": 17, "disagree": 1, "too_close_to_tell": 3}, "mean_difference": 0.061, "mean_absolute_difference_as_percent_of_the_mean_size": 15.9, "mean_absolute_difference_in_changes_between_members_as_percent_of_their_mean_size": 36.3}}}, {"quantity": "the solution energy in the middle, against the dopants' and the host's own compounds, in eV for each atom of the first-named dopant", "methods_and_checks": ["Single points, in VASP unless another code is named, on r²SCAN+rVV10 structures that the learned potential PET-MAD searched, at 0 K with static nuclei. One-shot HSE06 is HSE06's energy and levels on r²SCAN+rVV10's orbitals, without self-consistency. Each member is in the lowest form that was found to keep its phase and its dopants' depth, and their sites in those needn't be alike. r²SCAN+rVV10's segregation energies, against 4 estimated from annealed surfaces (Y in ZrO2 and Al2O3, Ca in MgO and Mg in Al2O3): 143% off on average (our mark is 50%), and 3 are too large in size; 4 of 4 have the right sign. This missed our marks. Their trends across dopants, and the solution energies, are unchecked. A search with twice the effort, from another seed, found a lower form, by over 0.05 eV a cell, in 3 of 35 of the dopants' depths that keep their phase. The largest gain was 1.05 eV a cell, or 70% of their mean solution energy."], "members": [{"member": "antipolar orthorhombic (Pbca), (001)", "note": "Its record lists doubts. With the dopants in the second layer, the O vacancy has ended at or partly at the top face, so the values there include its own segregation. Both faces are grooved, as each outer plane has only half of its cations, in ridges. The layers here are equal groups of cations in order of height, so the top one is the ridge and half of the plane under it, and the second has the rest of that plane and half of the next. The middle has that one's other half, so a dopant there can lie as near a face as one in the second layer. Depths count from halfway up the ridge.", "r²SCAN+rVV10": 1.461, "r²SCAN": 1.385, "PBEsol": 1.313, "LDA": 1.467, "one-shot HSE06": 1.369}, {"member": "monoclinic (P2₁/c), (-111)", "note": "Its record lists doubts.", "r²SCAN+rVV10": 1.571, "r²SCAN": 1.484, "PBEsol": 1.445, "LDA": 1.585, "one-shot HSE06": 1.435}, {"member": "monoclinic (P2₁/c), (001)", "note": "Its record lists doubts.", "r²SCAN+rVV10": 1.216, "r²SCAN": 1.087, "PBEsol": 1.115, "LDA": 1.294, "one-shot HSE06": 0.966}, {"member": "monoclinic (P2₁/c), (111)", "r²SCAN+rVV10": 1.597, "r²SCAN": 1.531, "PBEsol": 1.445, "LDA": 1.547, "one-shot HSE06": 1.483}, {"member": "polar orthorhombic (Pca2₁), (001), with 2 × (OH⁻ added on the polarisation's positive face and H⁺ added on its negative one)", "note": "Its record lists doubts. With the dopants in the middle, the bonds of a face's layer change by 0.31 Å, though the film passes our mark, so the values that count from it include that rearrangement. Its top is the polarisation's negative face.", "r²SCAN+rVV10": 1.115, "r²SCAN": 0.985, "PBEsol": 0.938, "LDA": 1.105, "one-shot HSE06": 0.897}, {"member": "polar orthorhombic (Pca2₁), (010)", "note": "Its record lists doubts. With the dopants in the middle, the bonds of a face's layer change by 0.36 Å, though the film passes our mark, so the values that count from it include that rearrangement.", "r²SCAN+rVV10": 0.717, "r²SCAN": 0.614, "PBEsol": 0.657, "LDA": 0.864, "one-shot HSE06": 0.605}, {"member": "polar orthorhombic (Pca2₁), (100)", "note": "The film leaves its phase with the dopants in the middle, so no value here counts from that. The undoped film may have such a lower form too, whether or not its own record has found one, so this doesn't show that the dopants cause it."}, {"member": "polar orthorhombic (Pca2₁), (111), with 1 × (OH⁻ added on the polarisation's positive face and H⁺ added on its negative one)", "note": "Its record lists doubts. Its top is the polarisation's negative face.", "r²SCAN+rVV10": 1.312, "r²SCAN": 1.24, "PBEsol": 1.186, "LDA": 1.303, "one-shot HSE06": 1.246}, {"member": "tetragonal (P4₂/nmc), (101)", "note": "Its record lists doubts.", "r²SCAN+rVV10": 1.32, "r²SCAN": 1.221, "PBEsol": 1.141, "LDA": 1.279, "one-shot HSE06": 1.156}], "agreement": {"margin": 0.03, "all methods": {"on_each_member's_sign": {"agree": 8, "disagree": 0}, "on_each_pair's_order": {"agree": 24, "disagree": 1, "too_close_to_tell": 3}}, "r²SCAN against r²SCAN+rVV10": {"on_each_member's_sign": {"agree": 8, "disagree": 0}, "on_each_pair's_order": {"agree": 26, "disagree": 0, "too_close_to_tell": 2}, "mean_difference": -0.0953, "mean_absolute_difference_as_percent_of_the_mean_size": 7.4, "mean_absolute_difference_in_changes_between_members_as_percent_of_their_mean_size": 9.0}, "PBEsol against r²SCAN+rVV10": {"on_each_member's_sign": {"agree": 8, "disagree": 0}, "on_each_pair's_order": {"agree": 25, "disagree": 0, "too_close_to_tell": 3}, "mean_difference": -0.134, "mean_absolute_difference_as_percent_of_the_mean_size": 10.4, "mean_absolute_difference_in_changes_between_members_as_percent_of_their_mean_size": 14.3}, "LDA against r²SCAN+rVV10": {"on_each_member's_sign": {"agree": 8, "disagree": 0}, "on_each_pair's_order": {"agree": 24, "disagree": 0, "too_close_to_tell": 4}, "mean_difference": 0.0169, "mean_absolute_difference_as_percent_of_the_mean_size": 3.4, "mean_absolute_difference_in_changes_between_members_as_percent_of_their_mean_size": 22.4}, "one-shot HSE06 against r²SCAN+rVV10": {"on_each_member's_sign": {"agree": 8, "disagree": 0}, "on_each_pair's_order": {"agree": 26, "disagree": 0, "too_close_to_tell": 2}, "mean_difference": -0.144, "mean_absolute_difference_as_percent_of_the_mean_size": 11.2, "mean_absolute_difference_in_changes_between_members_as_percent_of_their_mean_size": 22.8}}}, {"quantity": "the solution energy in the top layer, against the dopants' and the host's own compounds, in eV for each atom of the first-named dopant", "methods_and_checks": ["Single points, in VASP unless another code is named, on r²SCAN+rVV10 structures that the learned potential PET-MAD searched, at 0 K with static nuclei. One-shot HSE06 is HSE06's energy and levels on r²SCAN+rVV10's orbitals, without self-consistency. Each member is in the lowest form that was found to keep its phase and its dopants' depth, and their sites in those needn't be alike. r²SCAN+rVV10's segregation energies, against 4 estimated from annealed surfaces (Y in ZrO2 and Al2O3, Ca in MgO and Mg in Al2O3): 143% off on average (our mark is 50%), and 3 are too large in size; 4 of 4 have the right sign. This missed our marks. Their trends across dopants, and the solution energies, are unchecked. A search with twice the effort, from another seed, found a lower form, by over 0.05 eV a cell, in 3 of 35 of the dopants' depths that keep their phase. The largest gain was 1.05 eV a cell, or 70% of their mean solution energy."], "members": [{"member": "antipolar orthorhombic (Pbca), (001)", "note": "Its record lists doubts. With the dopants in the second layer, the O vacancy has ended at or partly at the top face, so the values there include its own segregation. Both faces are grooved, as each outer plane has only half of its cations, in ridges. The layers here are equal groups of cations in order of height, so the top one is the ridge and half of the plane under it, and the second has the rest of that plane and half of the next. The middle has that one's other half, so a dopant there can lie as near a face as one in the second layer. Depths count from halfway up the ridge.", "r²SCAN+rVV10": 0.138, "r²SCAN": 0.191, "PBEsol": 0.2, "LDA": 0.12, "one-shot HSE06": 0.19}, {"member": "monoclinic (P2₁/c), (-111)", "note": "Its record lists doubts.", "r²SCAN+rVV10": 0.898, "r²SCAN": 0.87, "PBEsol": 0.878, "LDA": 0.989, "one-shot HSE06": 0.874}, {"member": "monoclinic (P2₁/c), (001)", "note": "Its record lists doubts.", "r²SCAN+rVV10": 0.28, "r²SCAN": 0.268, "PBEsol": 0.323, "LDA": 0.377, "one-shot HSE06": 0.299}, {"member": "monoclinic (P2₁/c), (111)", "r²SCAN+rVV10": 0.685, "r²SCAN": 0.643, "PBEsol": 0.684, "LDA": 0.768, "one-shot HSE06": 0.596}, {"member": "polar orthorhombic (Pca2₁), (001), with 2 × (OH⁻ added on the polarisation's positive face and H⁺ added on its negative one)", "note": "Its record lists doubts. With the dopants in the middle, the bonds of a face's layer change by 0.31 Å, though the film passes our mark, so the values that count from it include that rearrangement. Its top is the polarisation's negative face.", "r²SCAN+rVV10": 0.126, "r²SCAN": 0.074, "PBEsol": 0.064, "LDA": 0.075, "one-shot HSE06": -0.023}, {"member": "polar orthorhombic (Pca2₁), (010)", "note": "Its record lists doubts. With the dopants in the middle, the bonds of a face's layer change by 0.36 Å, though the film passes our mark, so the values that count from it include that rearrangement.", "r²SCAN+rVV10": 0.227, "r²SCAN": 0.187, "PBEsol": 0.265, "LDA": 0.321, "one-shot HSE06": 0.163}, {"member": "polar orthorhombic (Pca2₁), (100)", "note": "The film leaves its phase with the dopants in the middle, so no value here counts from that. The undoped film may have such a lower form too, whether or not its own record has found one, so this doesn't show that the dopants cause it.", "r²SCAN+rVV10": 0.11, "r²SCAN": 0.082, "PBEsol": 0.049, "LDA": 0.074, "one-shot HSE06": 0.026}, {"member": "polar orthorhombic (Pca2₁), (111), with 1 × (OH⁻ added on the polarisation's positive face and H⁺ added on its negative one)", "note": "Its record lists doubts. Its top is the polarisation's negative face.", "r²SCAN+rVV10": 0.716, "r²SCAN": 0.654, "PBEsol": 0.659, "LDA": 0.755, "one-shot HSE06": 0.596}, {"member": "tetragonal (P4₂/nmc), (101)", "note": "Its record lists doubts.", "r²SCAN+rVV10": 0.65, "r²SCAN": 0.558, "PBEsol": 0.593, "LDA": 0.772, "one-shot HSE06": 0.479}], "agreement": {"margin": 0.03, "all methods": {"on_each_member's_sign": {"agree": 7, "disagree": 0, "too_close_to_tell": 2}, "on_each_pair's_order": {"agree": 29, "disagree": 0, "too_close_to_tell": 7}}, "r²SCAN against r²SCAN+rVV10": {"on_each_member's_sign": {"agree": 9, "disagree": 0}, "on_each_pair's_order": {"agree": 31, "disagree": 0, "too_close_to_tell": 5}, "mean_difference": -0.0337, "mean_absolute_difference_as_percent_of_the_mean_size": 10.7, "mean_absolute_difference_in_changes_between_members_as_percent_of_their_mean_size": 12.3}, "PBEsol against r²SCAN+rVV10": {"on_each_member's_sign": {"agree": 9, "disagree": 0}, "on_each_pair's_order": {"agree": 32, "disagree": 0, "too_close_to_tell": 4}, "mean_difference": -0.0128, "mean_absolute_difference_as_percent_of_the_mean_size": 10.5, "mean_absolute_difference_in_changes_between_members_as_percent_of_their_mean_size": 16.4}, "LDA against r²SCAN+rVV10": {"on_each_member's_sign": {"agree": 9, "disagree": 0}, "on_each_pair's_order": {"agree": 30, "disagree": 0, "too_close_to_tell": 6}, "mean_difference": 0.0468, "mean_absolute_difference_as_percent_of_the_mean_size": 16.5, "mean_absolute_difference_in_changes_between_members_as_percent_of_their_mean_size": 21.2}, "one-shot HSE06 against r²SCAN+rVV10": {"on_each_member's_sign": {"agree": 7, "disagree": 0, "too_close_to_tell": 2}, "on_each_pair's_order": {"agree": 31, "disagree": 0, "too_close_to_tell": 5}, "mean_difference": -0.07, "mean_absolute_difference_as_percent_of_the_mean_size": 20.2, "mean_absolute_difference_in_changes_between_members_as_percent_of_their_mean_size": 25.1}}}, {"quantity": "the change in the top's vacuum level over the bottom's, with the dopants in the top layer, in eV", "methods_and_checks": [{"for": ["antipolar orthorhombic (Pbca), (001)", "monoclinic (P2₁/c), (-111)", "monoclinic (P2₁/c), (001)", "monoclinic (P2₁/c), (111)", "polar orthorhombic (Pca2₁), (010)", "polar orthorhombic (Pca2₁), (100)", "tetragonal (P4₂/nmc), (101)"], "about": "Single points, in VASP unless another code is named, on r²SCAN+rVV10 structures that the learned potential PET-MAD searched, at 0 K with static nuclei. One-shot HSE06 is HSE06's energy and levels on r²SCAN+rVV10's orbitals, without self-consistency. Each member is in the lowest form that was found to keep its phase and its dopants' depth, and their sites in those needn't be alike. It hasn't been checked against measurements. A search with twice the effort, from another seed, found a lower form, by over 0.05 eV a cell, in 3 of 35 of the dopants' depths that keep their phase. The largest gain was 1.05 eV a cell, or 70% of their mean solution energy. A doped film often has several nearly tied forms, and which is lowest can change the vacuum's step by 1 eV, or as much as its whole size."}, {"for": ["polar orthorhombic (Pca2₁), (001), with 2 × (OH⁻ added on the polarisation's positive face and H⁺ added on its negative one)", "polar orthorhombic (Pca2₁), (111), with 1 × (OH⁻ added on the polarisation's positive face and H⁺ added on its negative one)"], "about": "Single points, in VASP unless another code is named, on r²SCAN+rVV10 structures that the learned potential PET-MAD searched, at 0 K with static nuclei. One-shot HSE06 is HSE06's energy and levels on r²SCAN+rVV10's orbitals, without self-consistency. Each member is in the lowest form that was found to keep its phase and its dopants' depth, and their sites in those needn't be alike. It hasn't been checked against measurements. A search with twice the effort, from another seed, found a lower form, by over 0.05 eV a cell, in 3 of 35 of the dopants' depths that keep their phase. The largest gain was 1.05 eV a cell, or 70% of their mean solution energy. With hydrogen on the faces, the levels depend on which of several nearly tied arrangements is lowest. In 33 of our first 94 watered films with several forms, those within 0.1 eV of each other differed by over 0.5 eV in the vacuum's step, and by up to 1.9 eV, or 30% of an ionisation energy. A doped film often has several nearly tied forms, and which is lowest can change the vacuum's step by 1 eV, or as much as its whole size."}], "members": [{"member": "antipolar orthorhombic (Pbca), (001)", "note": "Its record lists doubts. With the dopants in the second layer, the O vacancy has ended at or partly at the top face, so the values there include its own segregation. Both faces are grooved, as each outer plane has only half of its cations, in ridges. The layers here are equal groups of cations in order of height, so the top one is the ridge and half of the plane under it, and the second has the rest of that plane and half of the next. The middle has that one's other half, so a dopant there can lie as near a face as one in the second layer. Depths count from halfway up the ridge.", "r²SCAN+rVV10": -0.7, "r²SCAN": -0.7, "PBEsol": -0.64, "LDA": -0.66}, {"member": "monoclinic (P2₁/c), (-111)", "note": "Its record lists doubts.", "r²SCAN+rVV10": 0.11, "r²SCAN": 0.11, "PBEsol": 0.1, "LDA": 0.09}, {"member": "monoclinic (P2₁/c), (001)", "note": "Its record lists doubts. ", "r²SCAN+rVV10": 0.03, "r²SCAN": 0.03, "PBEsol": 0.03, "LDA": 0.03}, {"member": "monoclinic (P2₁/c), (111)", "r²SCAN+rVV10": 0.28, "r²SCAN": 0.28, "PBEsol": 0.25, "LDA": 0.24}, {"member": "polar orthorhombic (Pca2₁), (001), with 2 × (OH⁻ added on the polarisation's positive face and H⁺ added on its negative one)", "note": "Its record lists doubts. With the dopants in the middle, the bonds of a face's layer change by 0.31 Å, though the film passes our mark, so the values that count from it include that rearrangement. Its top is the polarisation's negative face.", "r²SCAN+rVV10": 1.02, "r²SCAN": 1.02, "PBEsol": 0.98, "LDA": 0.99}, {"member": "polar orthorhombic (Pca2₁), (010)", "note": "Its record lists doubts. With the dopants in the middle, the bonds of a face's layer change by 0.36 Å, though the film passes our mark, so the values that count from it include that rearrangement.", "r²SCAN+rVV10": -0.56, "r²SCAN": -0.56, "PBEsol": -0.52, "LDA": -0.52}, {"member": "polar orthorhombic (Pca2₁), (100)", "note": "The film leaves its phase with the dopants in the middle, so no value here counts from that. The undoped film may have such a lower form too, whether or not its own record has found one, so this doesn't show that the dopants cause it.", "r²SCAN+rVV10": 0.52, "r²SCAN": 0.52, "PBEsol": 0.47, "LDA": 0.47}, {"member": "polar orthorhombic (Pca2₁), (111), with 1 × (OH⁻ added on the polarisation's positive face and H⁺ added on its negative one)", "note": "Its record lists doubts. Its top is the polarisation's negative face.", "r²SCAN+rVV10": 0.9, "r²SCAN": 0.91, "PBEsol": 0.86, "LDA": 0.87}, {"member": "tetragonal (P4₂/nmc), (101)", "note": "Its record lists doubts.", "r²SCAN+rVV10": 0.08, "r²SCAN": 0.08, "PBEsol": 0.06, "LDA": 0.06}], "agreement": {"margin": 0.05, "all methods": {"on_each_member's_sign": {"agree": 8, "disagree": 0, "too_close_to_tell": 1}, "on_each_pair's_order": {"agree": 34, "disagree": 0, "too_close_to_tell": 2}}, "r²SCAN against r²SCAN+rVV10": {"on_each_member's_sign": {"agree": 8, "disagree": 0, "too_close_to_tell": 1}, "on_each_pair's_order": {"agree": 34, "disagree": 0, "too_close_to_tell": 2}, "mean_difference": 0.00111, "mean_absolute_difference_as_percent_of_the_mean_size": 0.2, "mean_absolute_difference_in_changes_between_members_as_percent_of_their_mean_size": 0.3}, "PBEsol against r²SCAN+rVV10": {"on_each_member's_sign": {"agree": 8, "disagree": 0, "too_close_to_tell": 1}, "on_each_pair's_order": {"agree": 34, "disagree": 0, "too_close_to_tell": 2}, "mean_difference": -0.01, "mean_absolute_difference_as_percent_of_the_mean_size": 6.9, "mean_absolute_difference_in_changes_between_members_as_percent_of_their_mean_size": 6.3}, "LDA against r²SCAN+rVV10": {"on_each_member's_sign": {"agree": 8, "disagree": 0, "too_close_to_tell": 1}, "on_each_pair's_order": {"agree": 34, "disagree": 0, "too_close_to_tell": 2}, "mean_difference": -0.0122, "mean_absolute_difference_as_percent_of_the_mean_size": 6.4, "mean_absolute_difference_in_changes_between_members_as_percent_of_their_mean_size": 5.4}}}, {"quantity": "the segregation energy from the middle to the bottom layer, in eV for each atom of the first-named dopant", "methods_and_checks": ["Single points, in VASP unless another code is named, on r²SCAN+rVV10 structures that the learned potential PET-MAD searched, at 0 K with static nuclei. One-shot HSE06 is HSE06's energy and levels on r²SCAN+rVV10's orbitals, without self-consistency. Each member is in the lowest form that was found to keep its phase and its dopants' depth, and their sites in those needn't be alike. r²SCAN+rVV10's segregation energies, against 4 estimated from annealed surfaces (Y in ZrO2 and Al2O3, Ca in MgO and Mg in Al2O3): 143% off on average (our mark is 50%), and 3 are too large in size; 4 of 4 have the right sign. This missed our marks. Their trends across dopants, and the solution energies, are unchecked. A search with twice the effort, from another seed, found a lower form, by over 0.05 eV a cell, in 3 of 35 of the dopants' depths that keep their phase. The largest gain was 1.05 eV a cell, or 70% of their mean solution energy."], "members": [{"member": "polar orthorhombic (Pca2₁), (001), with 2 × (OH⁻ added on the polarisation's positive face and H⁺ added on its negative one)", "note": "Its record lists doubts. With the dopants in the middle, the bonds of a face's layer change by 0.31 Å, though the film passes our mark, so the values that count from it include that rearrangement. Its top is the polarisation's negative face.", "r²SCAN+rVV10": -0.8, "r²SCAN": -0.683, "PBEsol": -0.639, "LDA": -0.765, "one-shot HSE06": -0.594}, {"member": "polar orthorhombic (Pca2₁), (111), with 1 × (OH⁻ added on the polarisation's positive face and H⁺ added on its negative one)", "note": "Its record lists doubts. Its top is the polarisation's negative face.", "r²SCAN+rVV10": -0.769, "r²SCAN": -0.746, "PBEsol": -0.727, "LDA": -0.777, "one-shot HSE06": -0.815}], "agreement": {"margin": 0.03, "all methods": {"on_each_member's_sign": {"agree": 2, "disagree": 0}, "on_each_pair's_order": {"agree": 0, "disagree": 1}}, "r²SCAN against r²SCAN+rVV10": {"on_each_member's_sign": {"agree": 2, "disagree": 0}, "on_each_pair's_order": {"agree": 0, "disagree": 1}, "mean_difference": 0.07, "mean_absolute_difference_as_percent_of_the_mean_size": 8.9, "mean_absolute_difference_in_changes_between_members_as_percent_of_their_mean_size": 303.2}, "PBEsol against r²SCAN+rVV10": {"on_each_member's_sign": {"agree": 2, "disagree": 0}, "on_each_pair's_order": {"agree": 0, "disagree": 1}, "mean_difference": 0.102, "mean_absolute_difference_as_percent_of_the_mean_size": 12.9, "mean_absolute_difference_in_changes_between_members_as_percent_of_their_mean_size": 383.9}, "LDA against r²SCAN+rVV10": {"on_each_member's_sign": {"agree": 2, "disagree": 0}, "on_each_pair's_order": {"agree": 0, "disagree": 0, "too_close_to_tell": 1}, "mean_difference": 0.0135, "mean_absolute_difference_as_percent_of_the_mean_size": 2.7, "mean_absolute_difference_in_changes_between_members_as_percent_of_their_mean_size": 138.7}, "one-shot HSE06 against r²SCAN+rVV10": {"on_each_member's_sign": {"agree": 2, "disagree": 0}, "on_each_pair's_order": {"agree": 0, "disagree": 1}, "mean_difference": 0.08, "mean_absolute_difference_as_percent_of_the_mean_size": 16.1, "mean_absolute_difference_in_changes_between_members_as_percent_of_their_mean_size": 812.9}}}]}